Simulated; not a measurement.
{"formula": "RbDy(SO4)2", "space_group": "Pnna", "property": "band gap under pressure", "method": {"name": "r²SCAN, from cells of slightly less and more volume with the shape and atoms relaxed, at 0 K", "program": "our DFT code", "known_error": "In our tests of r²SCAN on nine mostly stiff crystals without moments, the gap's dE/d ln V was on average 1.0 eV from the measured one and its dE/dP 7 meV per GPa, though a soft crystal's error per GPa can be many times that; none of those tests used our PAW files with 4f in the core."}, "notes": ["With 4f held in the core, the band edges are those of the other electrons, and the real crystal may have a 4f level between them.", "The remaining notes are on the crystal's structure and ground state.", "Dy is calculated as trivalent, with its 4f electrons held in the core, so their moment and levels are left out. Its PAW file is pslibrary's, regenerated with an added f projector that was set by agreement with VASP.", "The gap in r²SCAN is usually too narrow, but the 4f levels that are left out, above all Pr's and Tb's, can really lie inside a wide gap, and make the real one narrower still."], "caution": "The crystal's structure or ground state is in some doubt; see the notes after the results.", "values": {"gap_slope_with_pressure_meV_per_GPa": 56.5, "gap_slope_with_log_volume_eV": -2.01, "least_direct_gap_slope_with_log_volume_eV": -2.01, "hydrostatic_bulk_modulus_GPa": 35.6}, "structure": {"cell": {"a": 9.452, "b": 13.152, "c": 5.303}, "sites": [["Rb", "4d", 0.0778, 0.25, 0.25], ["Dy", "4c", 0.25, 0, 0.6722], ["S", "8e", 0.086, 0.5845, 0.2645], ["O", "8e", 0.0655, 0.1124, 0.7819], ["O", "8e", 0.1011, 0.0234, 0.3125], ["O", "8e", 0.153, 0.6017, 0.5126], ["O", "8e", 0.1572, 0.6446, 0.0641]], "relaxed_in": "r²SCAN", "starting_structure": "a calculated one from the Materials Project"}, "ground_state": {"method": "r²SCAN", "program": "our DFT code", "energy_above_hull_meV_per_atom": 0, "band_gap_eV": 6.5, "magnetic_order_without_4f_moments": "none"}, "notes_on_the_results": {"notes": ["With 2% less and more volume (steps of 0.02 in ln V), and the shape and atoms relaxed, the pressure changes by +0.77 and −0.66 GPa, which is a bulk modulus of 35.6 GPa. Each 1% of volume changes a by 0.21%, b by 0.66% and c by 0.14%.", "The r²SCAN gap changes by +39 meV when squeezed and by −41 meV when stretched, so dE/d ln V is −2.01 eV and dE/dP is 56.5 meV per GPa.", "The gap stays direct, so the least direct gap has nearly the same slope.", "The remaining notes are on the crystal's structure and ground state.", "Learned potentials relaxed some other structures of this formula and put them higher, and DFT didn't calculate them, so one may still be lower."]}, "run_times": {"this_property": ["Our DFT code, r²SCAN relaxation in a fixed cell, 8 runs (48 atoms, 60 k-points): from 43 s (2 steps) to 1.7 min (6 steps) on 16 vCPUs (Intel Xeon), summing to 9.3 min.", "Our DFT code, r²SCAN single point with band energies, 3 runs (48 atoms, 16 k-points, bands at 30 k-points): 31 to 37 s each on 16 vCPUs (Intel Xeon), summing to 1.7 min.", "Together these used 2.9 vCPU-hours."]}}